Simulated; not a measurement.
{"formula": "Pt(SeO3)2", "space_group": "Pa-3", "property": "band gap", "method": {"name": "HSE06, without phonons or spin–orbit coupling, but for the values that name the coupling", "program": "dft", "known_error": "We have no test on such crystals, and in our tests on nine compounds of Pd, Pt or Ir without moments, none an oxide, fluoride or chloride, HSE06 missed the measured gap by 0.3 eV on average, either way."}, "notes": ["If this gap lies between the filled and the empty d levels of Pt, excitations within that shell can absorb light far below it.", "The change that spin–orbit coupling makes to the gap is from HSE06 made self-consistent with it."], "structure": {"cell": {"a": 7.951}, "sites": [["Pt", "4a", 0, 0, 0], ["Se", "8c", 0.3347, 0.3347, 0.3347], ["O", "24d", 0.0228, 0.5257, 0.7487]], "relaxed_in": "r²SCAN", "starting_structure": "a guess, made by putting other elements into another crystal's structure, and relaxing or resizing it with learned potentials"}, "values": {"band_gap_eV": 2.73, "gap_type": "direct", "valence_top_at": "Γ", "conduction_bottom_at": "Γ", "least_direct_gap_eV": 2.73, "band_gap_with_spin_orbit_eV": 2.81, "least_direct_gap_with_spin_orbit_eV": 2.81}, "ground_state": {"method": "r²SCAN", "program": "dft", "energy_above_hull_meV_per_atom": 0, "band_gap_eV": 1.38, "band_gap_with_spin_orbit_eV": 1.44, "magnetic_order": "none"}, "run_times": {"this_property": ["HSE06 single point, 2 runs (36 atoms): 27 s (3×3×3 k-mesh) and 35 s (32 k-points) on 16 vCPUs (AMD EPYC).", "HSE06+SOC single point (36 atoms, 3×3×3 k-mesh): 2.9 min on 32 vCPUs (AMD EPYC).", "Together these used 1.8 vCPU-hours."]}}